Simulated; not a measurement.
{"formula": "Cr4OF11", "space_group": "P-1", "property": "magnetic ground state among collinear orders", "method": {"name": "r²SCAN+U (U = 1 eV on Cr)", "program": "dft", "known_error": "On oxides and halides with a U in our tests, it told rightly whether a magnet has a net moment or is an antiferromagnet in 158 of 184, missed measured ordered moments by 0.3 μB on average, and gave an order to 10 of 11 that really have none. Its competing phases and elements may have used any of our builds. Put on one zero, their energies agreed within 0.13 meV per atom in nine of ten, but about one magnetic run in fifty ended in another state."}, "notes": ["The moments are spins alone, and a site's is that within a sphere whose radius is about 0.4 of its atom's shortest bond.", "A label such as Cr1 counts that element's sites, in the structure's order.", "In our tests on five chlorides and bromides, the gap in r²SCAN with a U was up to 1.5 eV too narrow. We have tested no fluoride, whose gap may be several eV too narrow."], "caution": "Some of these results are doubtful; see the notes after them.", "values": {"magnetic_order": "ferromagnetic", "kind_of_order_is_decided_in_this_method": false, "net_moment_μB_per_formula_unit": 11.0, "magnetisation_T": 0.7, "site_moments_μB": {"Cr1": 2.42, "Cr2": 2.41, "Cr3": 2.12, "Cr4": 2.12, "Cr5": 2.41, "O": -0.38}, "list_of_orders": [{"order": "spins opposed in none of the Cr3–Cr4 pairs at 3.33 Å, all of the Cr2–Cr3 pairs at 3.58 Å, all of the Cr4–Cr5 pairs at 3.58 Å, 2/3 of the Cr1–Cr5 pairs at 3.60 Å and none of the Cr4–Cr5 pairs at 3.64 Å", "energy_meV_per_magnetic_atom": -3.8}, {"order": "spins opposed in none of the Cr3–Cr4 pairs at 3.33 Å, all of the Cr2–Cr3 pairs at 3.58 Å, all of the Cr4–Cr5 pairs at 3.58 Å, 1/3 of the Cr1–Cr5 pairs at 3.60 Å and none of the Cr4–Cr5 pairs at 3.64 Å", "energy_meV_per_magnetic_atom": -3.2}, {"order": "spins opposed in none of the Cr3–Cr4 pairs at 3.33 Å, none of the Cr2–Cr3 pairs at 3.58 Å, none of the Cr4–Cr5 pairs at 3.58 Å, 2/3 of the Cr1–Cr5 pairs at 3.60 Å and all of the Cr4–Cr5 pairs at 3.64 Å", "energy_meV_per_magnetic_atom": -2.4}, {"order": "parallel spins", "energy_meV_per_magnetic_atom": 0}, {"order": "spins opposed in all of the Cr3–Cr4 pairs at 3.33 Å, all of the Cr2–Cr3 pairs at 3.58 Å, all of the Cr4–Cr5 pairs at 3.58 Å, all of the Cr1–Cr5 pairs at 3.60 Å and all of the Cr4–Cr5 pairs at 3.64 Å", "energy_meV_per_magnetic_atom": 167}]}, "structure": {"cell": {"a": 4.929, "b": 5.218, "c": 16.343, "alpha": 84.72, "beta": 81.33, "gamma": 61.81}, "sites": [["Cr", "1a", 0, 0, 0], ["Cr", "1h", 0.5, 0.5, 0.5], ["Cr", "2i", 0.111, 0.141, 0.6284], ["Cr", "2i", 0.2406, 0.2727, 0.2548], ["Cr", "2i", 0.3796, 0.3675, 0.8734], ["O", "2i", 0.1948, 0.5659, 0.3132], ["F", "2i", 0.0585, 0.6838, 0.9369], ["F", "2i", 0.0919, 0.0988, 0.346], ["F", "2i", 0.0882, 0.72, 0.4698], ["F", "2i", 0.1655, 0.5229, 0.7776], ["F", "2i", 0.1566, 0.1504, 0.9039], ["F", "2i", 0.3036, 0.9488, 0.1895], ["F", "2i", 0.3452, 0.3453, 0.5958], ["F", "2i", 0.3424, 0.9675, 0.7196], ["F", "2i", 0.41, 0.7809, 0.0305], ["F", "2i", 0.4006, 0.41, 0.1566], ["F", "2i", 0.4361, 0.8169, 0.5633]], "relaxed_in": "r²SCAN+U (U = 1 eV on Cr)", "starting_structure": "a calculated one from the Alexandria database"}, "ground_state": {"method": "r²SCAN+U", "program": "dft", "energy_above_hull_meV_per_atom": 28}, "notes_on_the_results": {"notes": ["By their coarse meshes of k-points, the list's energies can be several meV off.", "The magnetic order is undecided, since the runs disagree on how the lowest states rank. One of them has opposed spins and no net moment, and the values are for another. The pairs that F bridges at over 140° are Cr–F–Cr at 3.61 Å (140 to 142°) and 3.64 Å (141 to 142°).", "This is the lowest state found from 50 collinear starts. The list's distances and energies, per Cr, are from rougher runs with fewer k-points, on the structure relaxed from parallel spins. The differences below zero are too small for those runs to tell, and the lowest had no final run. The list leaves out further states, from −2.4 up.", "The electrons with a U may settle in several states, and this is the lowest that a search found in this cell."]}}